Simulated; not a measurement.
{"formula": "MgCN2", "space_group": "P6_3/mmc", "property": "point defect", "of": {"defect": "P on N's site"}, "method": {"name": "HSE06 supercell at one k-point, with the atoms held where r²SCAN left them after a search in PBEsol, and corrected for its size", "program": "VASP 6.6.1, with our DFT code for the band gap and the permittivities, and pydefect 0.10.1 for the correction", "known_error": "This sort of defect wasn't checked systematically, but donors' levels deeper than 0.1 eV were 0.3 eV from measured ones on average, and anion vacancies' 0.5 eV; it binds localised holes less deeply than our study in r²SCAN, by up to 2 eV in the widest gaps."}, "notes": ["Charges from +2 to −4 were calculated, in a supercell of 72 atoms whose images lie 9.8 Å apart. There, at one mean-value k-point, away from Γ, VASP relaxed 24 defect structures with PBEsol, and then, with r²SCAN, the best at each charge that the defect held. A relaxation stops, often at its first step in the second functional, once it is predicted to gain under 4 meV more in the first or 8 meV in the second, and that gain is counted. One that runs out of steps may have up to 50 meV left. The size correction (after Kumagai and Oba) uses a static permittivity of 6.0 to 12.1 by axis.", "VASP then ran HSE06 on six of the defect's structures and on the perfect cell, with the atoms held. Those are the states that were stable in r²SCAN or might become so, and the hybrid hasn't tested any other charge. The valence-band top is the perfect cell's highest level, moved by r²SCAN's step from its k-point to the true top, and the gap of 5.0 eV is HSE06's by our DFT code.", "An electron that might trap itself beside it wasn't sought. Only the nearest neighbours are listed, so longer bonds may be left out.", "The remaining notes are on the crystal's structure and ground state.", "The gap in r²SCAN is typically 20 to 30% too narrow, by our tests."], "caution": "Some of these results are doubtful; see the notes after them.", "structure": {"cell": {"a": 3.263, "c": 9.421}, "sites": [["Mg", "2a", 0, 0, 0], ["C", "2c", "1/3", "2/3", 0.25], ["N", "4f", "1/3", "2/3", 0.1202]], "relaxed_in": "r²SCAN", "starting_structure": "a calculated one from the Alexandria database"}, "values": {"host_band_gap_eV": 4.97, "stable_charges": null, "transition_levels": [{"charges": "+1/0", "above_valence_band_eV": 0.62, "below_conduction_band_eV": 4.35}, {"charges": "0/-2", "above_valence_band_eV": null, "below_conduction_band_eV": null}]}, "ground_state": {"method": "r²SCAN", "program": "our DFT code", "energy_above_hull_meV_per_atom": 0, "magnetic_order": "none"}, "notes_on_the_results": {"notes": ["The study in r²SCAN has these doubts. At a charge of −2, but for the move of the conduction-band bottom to HSE06's, electrons are bound hardly more deeply than in the perfect crystal, if at all, and may lie on the host. So that charge isn't counted. By this method a hole also traps itself in the perfect crystal, by perhaps 0.22 eV, so no more than the rest of its depth binds it to the defect. Whether a charge more negative than 0 is stable isn't known, since that turns on an energy that this method can't give. The hybrid ran only on its structures, so a level beside a charge of −2 isn't settled here either.", "As the Fermi level rises through the gap, the defect's charge seems to go from +1 to 0, then −2. (+1/0) lies 0.62 eV above the valence-band top and 4.35 eV below the conduction-band bottom. (0/−2) isn't settled, and came out 4.18 eV above the valence-band top and 0.79 eV below the conduction-band bottom. It takes more than one electron at once (negative U), and there the charge −1 lies 0.53 eV higher.", "Counting from the valence-band top, the study from r²SCAN's energies, in the same gap, has (+1/0) at 1.11 eV; (0/−2) at 4.24 eV. That study's energy at a charge of +1 isn't plain r²SCAN's, whose self-interaction tends to spread a carrier. The trapped hole's energy is taken from its orbital, as calculated in the same structure without that carrier. Not all of that study's levels are settled.", "At a charge of 0, it has 1 C at 1.60 Å, where N had 1 C at 1.22 Å. At a charge of +1, with one unpaired electron and 59% of the atoms' spin on one P and one N, it has 1 C at 1.62 Å and 1 Mg at 2.46 Å, where N had 1 C at 1.22 Å and 1 Mg at 2.20 Å. At a charge of −2, it has 1 C at 1.74 Å and 3 Mg at 2.43 to 2.48 Å, where N had 1 C at 1.22 Å and 3 Mg at 2.20 Å, and lies 0.4 Å off the site, and one C atom has moved 1.0 Å away from the defect's site.", "With self-interaction taken out, the study in r²SCAN traps a hole 1.11 eV from the valence-band top, at a charge of +1. Methods can differ by half an eV or more on such a carrier, even on one structure.", "HSE06 often makes so wide a gap too narrow, by a few tenths of an eV or, in the widest, by over 2 eV, so levels may lie further from one edge or both than is given, and one just inside the true gap may be missed.", "Another form of this crystal is 1 meV per atom lower, so this one may be unstable to a distortion that this supercell can't hold."]}, "run_times": {"this_property": ["Our DFT code, r²SCAN single point (8 atoms, 147 k-points): 5 s on 4 vCPUs (AMD EPYC).", "Our DFT code, HSE06 single point (8 atoms, 72 k-points): 5 s on 16 vCPUs (Intel Xeon).", "Our DFT code, r²SCAN single point with band energies (8 atoms, 243 k-points, bands at 4 k-points): 3 s on 4 vCPUs (AMD EPYC).", "Our DFT code, r²SCAN DFPT Γ-point phonons, permittivity and Born charges with their ground state (8 atoms, 147 k-points, further k-points of its own for the field's response): 25 s on 4 vCPUs (AMD EPYC).", "pydefect, finite-size charge corrections, 36 runs: 2 to 4 s each on 4 vCPUs (AMD EPYC), summing to 87 s.", "Its runs, timed or not, include those on the perfect crystal, and the semilocal search for the defect's structures."]}}